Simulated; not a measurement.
{"property": "energy of a planar fault", "host": "ZnTe", "host_structure": "zinc-blende", "fault": "coherent twin boundary on (1 1 1)", "condition": "2×10²⁰ free holes per cm³", "series": ["The coherent twin boundary on (1 1 1) in zinc-blende ZnTe, by free carriers"], "definition": "The energy is the excess over the perfect crystal, for each unit of the fault's area. The twin is a rotated one, which keeps the crystal's polarity. The carriers have a uniform background of opposite charge in place of dopants, in the neutral crystal's lattice. The smearing weakens their binding, and a deep level can draw only on the carriers of this short cell.", "method": "r²SCAN, with plane waves and PAW, in a periodic cell of 40 atoms with no vacuum, and two boundaries in its 71 Å. The stacking defines the structure, so none was searched for. The atoms and the cell relaxed along the normal, keeping the threefold symmetry. The plane waves faded out smoothly about a cutoff of 360 eV, with Gaussian smearing of 0.1 eV, and energies are taken to zero width. It was relaxed on 12×12×1 k-points, and its energy is on 23×23×2. The DFT code's search for lower electronic states ran on each final structure, and included magnetic ones. HSE06, PBEsol and LDA repeated it as single points on r²SCAN's structures, at 300, 300 and 300 eV. The structures were scaled by 0.992 for PBEsol and 0.981 for LDA, which brings the pure host to that functional's own volume. HSE06 took the coarser mesh, and its energies add r²SCAN's change from that to the finer one. There is no spin–orbit coupling, and no vibration or temperature. Neighbours are listed out to 3.23 Å, or to 1.22 times the nearest one's distance if that is more.", "known_errors": "Against measured intrinsic, I2 and single Shockley faults in 20 semiconductors, the median error was 10% (6 mJ/m²) in r²SCAN, 11% in HSE06, 18% in PBEsol and 29% in LDA. r²SCAN missed by a factor of 1.7 to 4.6 in ZnO, where it was low, and in GaN, InN, BeO, ZnS and ZnSe, where it was high. Other stackings' energies weren't checked. Cells half as long again moved 14 faults' energies by 1.2 mJ/m² (0.5%) on average, and at most by 9 (2.5%). The effect of strain or of carriers hasn't been checked against measurements.", "fault_energy_mJ_per_m2": {"r2SCAN": 11.0, "HSE06": 8.3, "PBEsol": 10.4, "LDA": 11.4}, "agreement": "The methods agree on the sign. They span 3.1, or 30% of their mean size.", "at_the_fault_r2SCAN": {"energy_for_each_cell_of_the_plane_meV": 11.2, "area_of_that_cell_ang2": 16.19, "on_the_coarser_mesh_mJ_per_m2": 11.0, "expansion_along_the_normal_ang": 0.021, "layers_by_cubic_or_hexagonal_stacking": "ccccchccccccccchcccc", "nearest_inequivalent_atoms": [{"element": "Zn", "height_ang": -4.86, "stacking": "cubic", "neighbours_ang": "4 Te at 2.648", "bader_charge_e": 0.61}, {"element": "Te", "height_ang": -2.22, "stacking": "cubic", "neighbours_ang": "4 Zn at 2.649", "bader_charge_e": -0.6}, {"element": "Zn", "height_ang": -1.33, "stacking": "hexagonal", "neighbours_ang": "3 Te at 2.650, 1 Te at 2.656", "bader_charge_e": 0.61}, {"element": "Te", "height_ang": 1.33, "stacking": "hexagonal", "neighbours_ang": "3 Zn at 2.650, 1 Zn at 2.656", "bader_charge_e": -0.6}, {"element": "Zn", "height_ang": 2.22, "stacking": "cubic", "neighbours_ang": "1 Te at 2.645, 3 Te at 2.650", "bader_charge_e": 0.61}, {"element": "Te", "height_ang": 4.86, "stacking": "cubic", "neighbours_ang": "4 Zn at 2.647", "bader_charge_e": -0.6}]}, "perfect_crystal_r2SCAN": {"space_group": "F-43m (216)", "unstrained_cell_to_which_the_indices_refer": {"a_ang": 6.114, "b_ang": 6.114, "c_ang": 6.114, "alpha": 90.0, "beta": 90.0, "gamma": 90.0}, "bulk_modulus_at_fixed_shape_and_sites_GPa": 50, "unstrained_gap_eV": 1.8, "atoms": [{"element": "Te", "neighbours_ang": "4 Zn at 2.648", "bader_charge_e": -0.6}, {"element": "Zn", "neighbours_ang": "4 Te at 2.648", "bader_charge_e": 0.61}]}, "structure_r2SCAN": {"space_group": "P6_3mc (186)", "cell_ang": [[4.323, 0.0, 0.0], [2.162, 3.744, 0.0], [0.0, 0.0, 70.643]], "atoms_ang": ["Zn 0.000 0.000 -0.020", "Te 0.000 0.000 2.627", "Zn 4.323 2.496 3.511", "Te 4.323 2.496 6.158", "Zn 2.162 1.248 7.041", "Te 2.162 1.248 9.688", "Zn 0.000 0.000 10.572", "Te 0.000 0.000 13.219", "Zn 4.323 2.496 14.102", "Te 4.323 2.496 16.749", "Zn 2.162 1.248 17.638", "Te 2.162 1.248 20.294", "Zn 4.323 2.496 21.183", "Te 4.323 2.496 23.827", "Zn 0.000 0.000 24.711", "Te 0.000 0.000 27.358", "Zn 2.162 1.248 28.241", "Te 2.162 1.248 30.888", "Zn 4.323 2.496 31.771", "Te 4.323 2.496 34.419", "Zn 0.000 0.000 35.302", "Te 0.000 0.000 37.949", "Zn 2.162 1.248 38.832", "Te 2.162 1.248 41.480", "Zn 4.323 2.496 42.363", "Te 4.323 2.496 45.010", "Zn 0.000 0.000 45.893", "Te 0.000 0.000 48.541", "Zn 2.162 1.248 49.424", "Te 2.162 1.248 52.070", "Zn 4.323 2.496 52.959", "Te 4.323 2.496 55.616", "Zn 2.162 1.248 56.504", "Te 2.162 1.248 59.149", "Zn 0.000 0.000 60.032", "Te 0.000 0.000 62.679", "Zn 4.323 2.496 63.563", "Te 4.323 2.496 66.210", "Zn 2.162 1.248 67.093", "Te 2.162 1.248 69.740"]}, "notes_on_the_results": {"doubts": ["In HSE06 the DFT code warned of excitonic_instability. That is a numerical caution on a cell with little or no gap, and not a finding."]}, "run_times": ["r²SCAN relaxation of the perfect crystal, in the DFT code (2 atoms): 9 s on 8 vCPUs (AMD EPYC).", "r²SCAN relaxation of a fault, with single points of it and of the perfect crystal, in the DFT code (40 atoms): 1,740 s on 16 vCPUs (Intel Xeon).", "HSE06 single points on r²SCAN's structures, in the DFT code (40 atoms): 1,262 s on 32 vCPUs (AMD EPYC 9755).", "PBEsol search for the perfect crystal's volume, in the DFT code (2 atoms): 5 s on 8 vCPUs (AMD EPYC).", "PBEsol single points on r²SCAN's structures, in the DFT code (40 atoms): 761 s on 16 vCPUs (Intel Xeon Platinum 8375C).", "LDA search for the perfect crystal's volume, in the DFT code (2 atoms): 3 s on 8 vCPUs (AMD EPYC).", "LDA single points on r²SCAN's structures, in the DFT code (40 atoms): 773 s on 16 vCPUs (Intel Xeon 6975P-C)."]}